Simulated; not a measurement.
{"formula": "V2O3F", "space_group": "Cmcm", "property": "a calculation that gave no result", "of": {"calculation": "a fit to the energies of spin orders", "settings": {"transition": "Curie"}}, "method": {"name": "a fit to the energies of spin orders, for the crystal as relaxed in r²SCAN+U (U = 1 eV on V)", "program": "The DFT code for the ground state"}, "notes": ["The remaining notes are on the crystal's structure and ground state.", "In our tests on oxides, the gap in r²SCAN with a U missed measured ones by 0.5 eV on average, and was about as often too wide as too narrow.", "r²SCAN+U can choose the wrong magnetic order, or give one to a crystal that really has none."], "structure": {"cell": {"a": 6.283, "b": 6.788, "c": 11.882}, "sites": [["V", "4a", 0, 0, 0], ["V", "4c", 0, 0.0049, 0.25], ["V", "8f", 0, 0.4526, 0.1249], ["O", "8e", 0.3062, 0, 0], ["O", "8f", 0, 0.196, 0.1257], ["O", "8g", 0.1939, 0.4972, 0.25], ["F", "8f", 0, 0.1978, 0.624]], "relaxed_in": "r²SCAN+U (U = 1 eV on V)", "starting_structure": "a calculated one from the Materials Project"}, "ground_state": {"method": "r²SCAN+U", "program": "dft", "energy_above_hull_meV_per_atom": 3, "magnetic_order": "ferromagnetic"}, "notes_on_the_results": {"notes": ["The calculation in r²SCAN+U (U = 1 eV on V) gave no ordering temperature. The couplings were to be fitted to the energies of collinear orders. 12 runs were made, in cells of up to 48 atoms, of which 3 are left out, for moments that changed their sizes or directions. The k-meshes have 48 to 100 points. That leaves too few to fix the couplings, so there are no values. Spins that turn over or change size with their order don't follow a Heisenberg model."]}, "run_times": {"this_calculation": ["r²SCAN+U single point, 12 runs (spin-polarised): from 15 s (24 atoms, 100 k-points) to 26 s (48 atoms, 48 k-points) on 16 vCPUs (AMD EPYC), summing to 4.2 min."]}}